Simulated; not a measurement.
{"formula": "Y3SbP", "space_group": "Pnma", "property": "magnetic ground state among collinear orders", "method": {"name": "r²SCAN+rVV10", "program": "dft", "known_error": "On metals with no moment on V to Ni or in an f shell in our tests, it told rightly whether a magnet has a net moment or is an antiferromagnet in 4 of 7, gave moments to 7 of 18 that have no magnetic order, and made weak magnets' moments several times too large. Its competing phases and elements may have used any of our builds. Put on one zero, their energies agreed within 0.13 meV per atom in nine of ten, but about one magnetic run in fifty ended in another state."}, "notes": ["The values with spin–orbit coupling rest on a further run, with no atom moved and the spins started along c. All the others leave it out."], "caution": "Some of these results are doubtful; see the notes after them.", "values": {"magnetic_order": "ferromagnetic", "kind_of_order_is_decided_in_this_method": false, "net_moment_μB_per_formula_unit": 0.19, "magnetisation_T": 0.017, "spin_polarisation_at_fermi_level_percent": -10, "with_spin_orbit": {"net_spin_moment_μB_per_formula_unit": 0.23}, "without_it_on_the_same_k_points": {"net_spin_moment_μB_per_formula_unit": 0.23}}, "structure": {"cell": {"a": 8.386, "b": 4.186, "c": 14.715}, "sites": [["Y", "4c", 0.0225, 0.25, 0.11], ["Y", "4c", 0.1611, 0.25, 0.5196], ["Y", "4c", 0.3093, 0.25, 0.7839], ["Sb", "4c", 0.4102, 0.25, 0.1785], ["P", "4c", 0.1733, 0.25, 0.9454]], "relaxed_in": "r²SCAN+rVV10", "starting_structure": "a calculated one from the Alexandria database"}, "ground_state": {"method": "r²SCAN+rVV10", "program": "dft", "energy_above_hull_meV_per_atom": 42}, "notes_on_the_results": {"notes": ["The polarisation is averaged over about 0.1 eV, and is negative since it favours the minority spin.", "The magnetic order is undecided, since a rougher run with opposed spins, which are slight within the atomic spheres, ended near or below parallel spins and wasn't followed up. The values are for the lowest of the other states. The moment lies between the atoms. DFT often gives a metal weak moments that the real one lacks, so this one's may not be real.", "No state is clearly lower than this one, of those found from eight collinear starts. One rougher run, whose opposed spins are slight within the atomic spheres, ended level with parallel spins, and isn't counted among the other states."]}}